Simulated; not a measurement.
{"subject": "Segregation of Sn to the coincidence interface of Cu(111) with N-terminated wurtzite AlN(000-1)", "series": ["Guests at the coincidence interface of Cu(111) with N-terminated wurtzite AlN(000-1), in which the guest changes", "Sn at the interfaces of Cu (fcc), in which the other material or the faces that meet changes"], "method": "Plane-wave PAW r²SCAN, at a cutoff of 510 eV, with no spin–orbit coupling, zero-point energy or entropy. The periodic cell has 160 sites and one guest for every 0.72 nm² of the interface, 9.1 Å from its images. Its size is fixed, and its second interface, whose atoms are held, is 14.5 Å away across the Cu. The learned potential PET-MAD proposed forms at the interface from 24 starts. r²SCAN relaxed 6 of those forms, mostly the likeliest to be lowest. The perfect crystal, in a cell of 108 sites, was searched likewise. The starts had the guest both on sites and in holes, and an atom that it replaces goes to the perfect crystal. A guest beside a vacancy wasn't tried, and a large one may lie lower there. Nor was it tried on the sites of the AlN or inside that, where it may lie lower. Relaxations ran to 0.015 eV/Å, looser than the program's default, on 6 k-points with a Gaussian smearing of 0.25 eV. Each energy is a single point on 34 k-points, at a smearing of 0.15 eV, with a search for lower electronic states, extrapolated to no smearing. In those the program solves a few k-points and interpolates to the rest, which isn't its default, and the search's trials take a coarser mesh. The other cells' meshes are about as dense. The other methods are such single points on r²SCAN's lowest structures, scaled to their own volume of Cu: PBEsol (480 eV, lengths × 0.9964) and RPBE (480 eV, lengths × 1.0269). Neighbours are an element's atoms up to 1.25 times as far as its nearest. A segregation energy is a form's energy less that of the guest's lowest form in the perfect crystal, so a negative one means that the interface binds it. Whether the guest would dissolve or precipitate isn't tested.", "known_errors": "In our tests on 6 cases at interfaces, twice the area moved the lowest segregation energy by 0.04 eV on average (8% of the mean size, and at most 0.11 eV), and the change in the work of separation by 0.07 eV on average (8% of the mean size, and at most 0.18 eV). Harder searches on other potentials found a form over 0.05 eV lower, in the bulk or at the interface, in none of 20 random cases, and on the faces in 4 of 20. None of those tests had a compound wire or SiO2. ", "lab_check": "Too few measurements could be compared to pass or fail our segregation energies at interfaces. Against the only one, a loosely measured enthalpy at Al's interface with Al₂O₃, r²SCAN bound the guest too weakly, by 57% of the measured size.", "clean_interface": {"method": "r²SCAN", "surface_cells_of_wire_and_partner": [13, 9], "angle_between_their_shortest_lattice_vectors_deg": 13.9, "wire_strain_percent": 0, "partner_principal_strains_percent": [-2.2, -2.2], "wire_thickness_A": 14.5, "partner_thickness_A": 10.3, "wire_atoms_in_a_full_layer": 13, "wire_atoms_added_at_the_interface": -3, "wires_outer_layers": [{"atoms": 10, "spacing_from_the_partners_first_layer_A": 1.85}], "pairs_across_the_interface": {"Cu-Al": {"shortest_A": 2.76, "within_3.04_A": {"pairs_per_nm2": 25.0, "mean_A": 2.9}}, "Cu-N": {"shortest_A": 1.92, "within_2.44_A": {"pairs_per_nm2": 16.7, "mean_A": 2.06}}}, "work_of_separation_J_m2": 4.02, "parted_face": "The faces keep the interface's own arrangement or number of atoms, so they aren't both perfect.", "work_of_adhesion_against_a_perfect_face_J_m2": 3.29, "work_of_parting_one_layer_within_the_wire_J_m2": 3.4, "found_by": "learned potentials' searches over translations and the number of the wire's atoms, with the lowest forms relaxed in r²SCAN. The orientation and termination were chosen, and the interface was kept sharp."}, "doubts": ["Some of these results are doubtful; see the notes after them."], "in_the_perfect_crystal": [{"form": "in place of Cu", "r²SCAN": {"site_without_the_guest": {"neighbours": "12 Cu at a mean 2.53 Å", "Voronoi_volume_A3": 11.4}, "guest_to_neighbours_A": {"Cu": [2.62, 2.62, 2.62, 2.62, 2.62, 2.62, 2.62, 2.62, 2.62, 2.62, 2.62, 2.62]}, "guest_Voronoi_volume_A3": 12.7, "largest_move_of_the_host_A": 0.09, "guest_Bader_charge_e": 0.35}}], "at_the_interface": [{"form": "in place of Cu, 2.3 Å from the plane (the tightest site)", "such_places_per_nm2": 1.39, "r²SCAN": {"site_without_the_guest": {"neighbours": "12 Cu at a mean 2.52 Å", "Voronoi_volume_A3": 11.3}, "guest_off_that_site_A": 0.6, "guest_to_neighbours_A": {"Cu": [2.64, 2.64, 2.64, 2.69, 2.69, 2.7, 2.75, 2.75, 2.75, 3.04, 3.04, 3.04]}, "guest_Voronoi_volume_A3": 16.2, "largest_move_of_the_host_A": 0.86, "guest_Bader_charge_e": 0.43, "segregation_energy_eV": -0.84}}, {"form": "in place of Cu, 1.0 Å from the plane (the roomiest site)", "such_places_per_nm2": 4.17, "r²SCAN": {"site_without_the_guest": {"neighbours": "1 N at a mean 1.92 Å and 7 Cu at a mean 2.64 Å", "Voronoi_volume_A3": 14.1}, "guest_to_neighbours_A": {"N": [2.06], "Cu": [2.47, 2.58, 2.58, 2.8, 2.81, 2.93, 2.93]}, "guest_Voronoi_volume_A3": 15.5, "largest_move_of_the_host_A": 0.17, "guest_Bader_charge_e": 0.82, "segregation_energy_eV": -0.79}}, {"form": "in place of Cu, 0.9 Å from the plane", "such_places_per_nm2": 4.17, "r²SCAN": {"site_without_the_guest": {"neighbours": "1 N at a mean 1.93 Å and 8 Cu at a mean 2.63 Å", "Voronoi_volume_A3": 13.0}, "guest_to_neighbours_A": {"N": [2.07], "Cu": [2.48, 2.56, 2.66, 2.66, 2.76, 2.87, 2.93, 2.95]}, "guest_Voronoi_volume_A3": 14.6, "largest_move_of_the_host_A": 0.35, "guest_Bader_charge_e": 0.8, "segregation_energy_eV": -0.69}}, {"form": "on a site of Cu, whose atom it has pushed into a hole, 1.0 Å from the plane", "such_places_per_nm2": 4.17, "r²SCAN": {"site_without_the_guest": {"neighbours": "1 N at a mean 1.92 Å and 7 Cu at a mean 2.64 Å", "Voronoi_volume_A3": 14.1}, "guest_to_neighbours_A": {"N": [2.07], "Cu": [2.49, 2.54, 2.55, 2.87, 2.87, 2.89]}, "guest_Voronoi_volume_A3": 16.4, "largest_move_of_the_host_but_for_the_pushed_atom_A": 0.86, "guest_Bader_charge_e": 0.8, "segregation_energy_eV": -0.66}}, {"form": "in place of Cu, 0.9 Å from the plane", "such_places_per_nm2": 4.17, "r²SCAN": {"site_without_the_guest": {"neighbours": "1 N at a mean 1.98 Å and 7 Cu at a mean 2.54 Å", "Voronoi_volume_A3": 12.8}, "guest_to_neighbours_A": {"N": [2.1], "Cu": [2.49, 2.59, 2.62, 2.68, 2.69, 2.75, 2.75]}, "guest_Voronoi_volume_A3": 14.6, "largest_move_of_the_host_A": 0.44, "guest_Bader_charge_e": 0.8, "segregation_energy_eV": -0.51}}, {"form": "in place of Cu, 0.8 Å from the plane", "such_places_per_nm2": 1.39, "r²SCAN": {"site_without_the_guest": {"neighbours": "3 N at a mean 2.41 Å, 6 Cu at a mean 2.50 Å and 3 Al at a mean 2.88 Å", "Voronoi_volume_A3": 13.0}, "guest_to_neighbours_A": {"N": [2.4, 2.41, 2.42], "Cu": [2.55, 2.55, 2.55, 2.65, 2.65, 2.65], "Al": [2.97, 2.97, 2.97]}, "guest_Voronoi_volume_A3": 14.0, "largest_move_of_the_host_A": 0.14, "guest_Bader_charge_e": 1.05, "segregation_energy_eV": -0.23}}], "lowest_form": {"segregation_energy_eV": {"r²SCAN": -0.84, "PBEsol": -0.95, "RPBE": -0.67}, "agreement": "The methods agree on the sign. In r²SCAN, PBEsol and RPBE the interface binds the guest. They span 0.28 eV, or 29% of the largest."}, "cohesion": {"method": "The cell is parted between its two materials by 13 Å of vacuum, with a dipole correction, and relaxed. The change in the work of separation is the guest's energy on the faces less that in its lowest form at the interface (Rice and Wang's measure), so a positive one strengthens it and a negative one embrittles it. This is ideal brittle parting, with no plasticity, and it matters only as far as the guest gathers there. r²SCAN relaxed 8 of the potential's forms on the faces. Some places that would also draw an added Cu atom out of the perfect crystal aren't counted for an added guest. The two materials stay joined at the cell's second interface.", "lab_check": "This sort missed its lab check, of the sign of a guest's effect on adhesion. With the guest in the lowest form that counted on either face, r²SCAN (in some cases r²SCAN+rVV10) had the right sign in 12 of 13 cases where it lowers a measured adhesion, and in 6 of 11 where it raises one (3 of 11 before we found values on oxides' faces unsound, and stopped counting them). With the guest kept on the wire's face those were 9 of 13 and 9 of 11. Most of the measurements are loose, and a bare face can be far more reactive than a real one.", "doubts": ["Some of these results are doubtful; see the notes after them."], "with_the_guest_on_the_face_of_the_wire": {"form": "in place of Cu, 0.3 Å beyond the outermost plane of the face of Cu", "r²SCAN": {"site_without_the_guest": {"neighbours": "6 Cu at a mean 2.49 Å"}, "guest_off_that_site_A": 0.39, "guest_to_neighbours_A": {"Cu": [2.63, 2.63, 2.64, 2.74, 2.74, 2.74]}, "largest_move_of_the_host_A": 0.09, "guest_Bader_charge_e": 0.21, "change_in_work_function_eV": 0.21, "segregation_energy_eV": -1.92}, "change_in_work_of_separation_eV_per_guest": {"r²SCAN": -1.08, "PBEsol": -0.9, "RPBE": -0.83}}, "with_the_guest_on_the_face_of_the_other_material": {"form": "added, 1.6 Å beyond the outermost plane of the face of AlN", "r²SCAN": {"guest_to_neighbours_A": {"N": [2.27, 2.27, 2.34], "Al": [2.85, 2.89, 2.89]}, "largest_move_of_the_host_A": 0.28, "guest_Bader_charge_e": 1.17, "change_in_work_function_eV": -0.49}}, "notes_on_the_results": {"doubts": ["Relaxed again without the guest, the host of the form on the Cu ends in another form, 0.66 eV below the clean parted cell in r²SCAN. The guest's energies there count from that host. If it takes that form only once the guest has gone, they're too high by as much.", "In r²SCAN, PBEsol and RPBE, on the faces, the cell without the guest is magnetic, and the guest can change its moments.", "The clean Cu parts more easily within itself, so this isn't where the joint would break, and its own atoms may also gain by staying on the other face.", "So its faces are metastable, and the value of a guest that disturbs them is unsure by up to about 1.5 eV."]}}, "structure": {"about": "The lowest form at the interface, relaxed in r²SCAN, in Å, from the guest outwards. The interface is normal to z.", "cell": [[8.849, 2.19, 0.0], [-6.321, 6.569, 0.0], [0.0, 0.0, 24.717]], "atoms": "Sn 0.00 0.00 0.00; Cu 2.55 0.02 -0.66; Cu -1.26 -2.22 -0.66; Cu -1.29 2.20 -0.66; Cu 1.23 2.31 -0.64; Cu -2.62 -0.08 -0.64; Cu 1.38 -2.22 -0.64; Cu 0.11 -2.36 1.40; Cu 1.99 1.28 1.40; Cu -2.10 1.09 1.40; Cu 0.02 -1.45 -2.67; Cu 1.25 0.75 -2.67; Cu -1.27 0.71 -2.67; N 0.40 -1.72 3.22; N -1.70 0.53 3.23; N 1.31 1.22 3.23; Cu 3.63 -0.83 1.37; Cu -2.54 -2.73 1.37; Cu -1.09 3.57 1.37; Cu 2.54 -1.44 -2.71; Cu -2.53 -1.48 -2.71; Cu -0.02 2.93 -2.71; Al -1.27 -1.18 3.77; Al 1.67 -0.50 3.77; Al -0.39 1.71 3.77; Cu -3.76 2.10 -0.60; Cu -4.07 -0.73 1.41; Cu 2.67 -3.16 1.41; Cu 1.40 3.90 1.41; Cu 3.82 -2.22 -0.63; Cu 1.28 -3.65 -2.69; Cu 2.52 2.94 -2.69; Cu -3.80 0.72 -2.69; Cu 3.79 0.75 -2.71; Cu -1.25 -3.65 -2.71; Cu -2.54 2.91 -2.71; N -2.54 -2.42 3.28; N 3.38 -0.97 3.28; N -0.84 3.42 3.28; Cu 1.26 -0.72 -4.75; Cu -1.26 -0.72 -4.75; Cu 0.00 1.46 -4.75; Cu 5.01 -0.01 -0.63; Cu -5.15 0.01 -0.60; Al 0.82 -3.39 3.85; Al -3.35 1.00 3.85; Al 2.54 2.42 3.85; Cu -5.06 1.46 1.51; Cu 0.00 -2.91 -4.75; Cu 2.52 1.46 -4.75; Cu -2.53 1.46 -4.75; N -4.61 -0.22 3.25; N -3.82 2.69 3.25; Cu 5.06 -1.46 -2.71; N -1.27 -1.20 5.71; N 1.68 -0.49 5.71; N -0.41 1.71 5.71; Al 4.63 0.25 3.85; Al 3.80 -2.67 3.85; Cu 2.52 -2.91 -4.76; Cu -3.79 -0.72 -4.76; Cu 1.26 3.65 -4.76; Cu -2.53 -2.92 -4.77; Cu 3.79 -0.72 -4.76; Cu -1.27 3.65 -4.76; Al 0.41 -1.69 6.32; Al -1.67 0.50 6.32; Al 1.27 1.21 6.32; Cu -6.26 2.26 -0.60; Cu 6.33 -2.14 -0.63; N 0.84 -3.40 5.75; N -3.37 0.99 5.75; N 2.54 2.44 5.75; Cu 0.00 0.01 -6.85; Cu -5.06 1.46 -4.75; Al -2.52 -2.41 6.33; Al 3.36 -0.96 6.33; Al -0.83 3.41 6.33; Cu -1.26 -2.18 -6.82; Cu 2.52 0.01 -6.82; Cu -1.26 2.19 -6.82; Cu 1.26 -2.18 -6.83; Cu -2.52 0.01 -6.83; Cu 1.27 2.19 -6.83; N 4.63 0.26 5.75; N 3.79 -2.67 5.75; N -6.73 1.93 3.25; Al -4.63 -0.23 6.35; Al -3.79 2.69 6.35; Al 6.74 -1.93 3.85; Cu 3.79 -2.18 -6.81; Cu -3.79 2.19 -6.81; N 0.42 -1.69 8.24; N -1.68 0.50 8.23; N 1.27 1.22 8.23; Cu -5.06 0.01 -6.81; Cu 5.06 0.01 -6.81; N -2.53 -2.42 8.25; N 3.37 -0.96 8.25; N -0.84 3.42 8.25; Al -1.26 -1.20 8.84; Al 1.68 -0.48 8.84; Al -0.41 1.71 8.84; Cu 0.01 -1.45 -8.92; Cu -1.27 0.73 -8.92; Cu 1.27 0.75 -8.92; N 6.75 -1.93 5.75; Cu -2.52 -1.45 -8.87; Cu 2.52 -1.44 -8.87; Cu 0.00 2.92 -8.87; Al -6.74 1.95 6.35; N -4.63 -0.23 8.25; N -3.79 2.69 8.25; Al 0.84 -3.39 8.85; Al -3.36 0.99 8.85; Al 2.53 2.44 8.85; Cu -6.32 2.20 -6.81; Cu 6.33 -2.19 -6.81; Cu -1.25 -3.65 -8.85; Cu 3.80 0.76 -8.85; Cu -2.54 2.92 -8.86; Cu 1.27 -3.65 -8.87; Cu -3.80 0.74 -8.87; Cu 2.54 2.93 -8.87; Al 3.80 -2.67 8.85; Al 4.64 0.25 8.85; Cu 5.06 -1.45 -8.83; N -6.74 1.95 8.25; N -1.26 -1.19 10.75; N 1.68 -0.48 10.75; N -0.41 1.71 10.75; Cu -1.25 -0.74 -11.03; Cu 1.29 -0.70 -11.03; Cu -0.02 1.48 -11.03; Al 6.75 -1.93 8.85; N 0.85 -3.39 10.76; N -3.37 0.98 10.76; N 2.53 2.45 10.76; Cu 0.00 -2.92 -10.99; Cu -2.54 1.48 -10.99; Cu 2.55 1.48 -10.99; Al 0.41 -1.69 11.39; Al -1.68 0.51 11.39; Al 1.28 1.22 11.39; Cu -2.52 -2.92 -10.87; Cu 3.81 -0.71 -10.87; Cu -1.27 3.67 -10.87; Cu 2.53 -2.89 -10.93; Cu -3.77 -0.73 -10.93; Cu 1.25 3.65 -10.93; N 4.63 0.26 10.76; N 3.80 -2.67 10.76; Al -2.53 -2.40 11.38; Al 3.36 -0.97 11.38; Al -0.82 3.41 11.38; Cu -5.05 1.47 -11.00; Al -3.79 2.68 11.41; Al -4.64 -0.22 11.41; N 6.75 -1.93 10.76; Al -6.73 1.96 11.41"}, "notes_on_the_results": {"doubts": ["A form that counts at the interface moves three or more of the host's atoms by over 0.6 Å in this narrow cell, so its energy may depend on the coverage. "]}, "run_times": ["relaxations with the learned potential PET-MAD, which propose the guest's sites, 3 runs (108 to 160 atoms): 125 to 473 s each on 16 vCPUs (AMD EPYC).", "r²SCAN relaxation, 13 runs (108 to 161 atoms): 95 to 1,016 s each on 8 vCPUs (AMD EPYC, Intel Xeon).", "r²SCAN single point, with a search for lower electronic states, in the DFT code, 2 runs (108 to 160 atoms): 36 to 134 s each on one H200.", "r²SCAN single point, with a search for lower electronic states, in the DFT code, 8 runs (108 to 161 atoms): 680 to 2,370 s each on 16 vCPUs (AMD EPYC, Intel Xeon).", "PBEsol stresses of the perfect crystal, for its lattice, in the DFT code (1 atoms): 4 s on 16 vCPUs (AMD EPYC).", "PBEsol single point, with a search for lower electronic states, in the DFT code, 2 runs (108 to 160 atoms): 389 to 398 s each on 16 vCPUs (AMD EPYC).", "PBEsol single point, with a search for lower electronic states, in the DFT code, 3 runs (108 to 160 atoms): 22 to 120 s each on one H200.", "RPBE stresses of the perfect crystal, for its lattice, in the DFT code (1 atoms): 5 s on 16 vCPUs (AMD EPYC).", "RPBE single point, with a search for lower electronic states, in the DFT code, 2 runs (108 to 160 atoms): 456 to 607 s each on 16 vCPUs (AMD EPYC, Intel Xeon).", "RPBE single point, with a search for lower electronic states, in the DFT code, 6 runs (108 to 161 atoms): 30 to 122 s each on one H100.", "RPBE single point, with a search for lower electronic states, in the DFT code, 2 runs (160 atoms): 37 to 138 s each on one H200.", "r²SCAN relaxation (160 atoms): 32 s on one H200.", "r²SCAN relaxation, 13 runs (160 to 161 atoms): 583 to 3,457 s each on 16 vCPUs (AMD EPYC, Intel Xeon, Intel Xeon Platinum 8375C).", "r²SCAN relaxation (160 atoms): 36 s on one H100.", "r²SCAN single point, with a search for lower electronic states, in the DFT code, 5 runs (160 to 161 atoms): 129 to 159 s each on one H100.", "PBEsol single point, with a search for lower electronic states, in the DFT code, 5 runs (160 to 161 atoms): 88 to 102 s each on one H100."]}